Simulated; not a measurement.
{"formula": "C17H16O4S", "space_group": "Cc", "property": "relaxed structure and formation energy", "method": {"name": "r²SCAN+rVV10", "program": "dft", "known_error": "On molecular and organic crystals with hydrogen in our tests, none with a Hubbard U, it put 14 formation energies 0.1 eV per atom below their measured enthalpies, and made volumes 5% too small, on average. Its competing phases and elements may have used any of our builds. Put on one zero, their energies agreed within 0.13 meV per atom in nine of ten, but about one magnetic run in fifty ended in another state."}, "notes": ["The hull is built from a list of measured and predicted phases of these elements, in the same method. Most of those were relaxed by a learned potential and then loosely by DFT, which in a few left the potential's cell as it was.", "The formation energy leaves out zero-point energy, which matters with so much hydrogen.", "The cohesive energy is relative to free atoms, and not to free molecules.", "An organic compound can lie far above the hull and still keep, since its bonds change only over high barriers.", "The groups are judged by their atoms' distances, and leave out bonds to metals.", "A label such as C1 counts that element's sites, in the structure's order.", "The formation energy is relative to graphite, H₂ molecules, O₂ molecules and orthorhombic S₈.", "Our list of phases has no other structure of this formula, so none was compared.", "In a crystal of molecules, the gap in r²SCAN+rVV10 was typically 35 to 45% narrower than by G₀W₀ in our tests."], "structure": {"cell": {"a": 16.872, "b": 10.538, "c": 8.667, "beta": 107.88}, "sites": [["C", "4a", 0, 0.0048, 0], ["C", "4a", 0.0051, 0.3438, 0.1079], ["C", "4a", 0.0228, 0.4733, 0.1177], ["C", "4a", 0.0585, 0.0909, 0.1256], ["C", "4a", 0.0996, 0.1224, 0.6729], ["C", "4a", 0.1378, 0.011, 0.1773], ["C", "4a", 0.1503, 0.2783, 0.5034], ["C", "4a", 0.1539, 0.2295, 0.6547], ["C", "4a", 0.2047, 0.3738, 0.49], ["C", "4a", 0.2124, 0.2777, 0.7933], ["C", "4a", 0.2637, 0.4203, 0.6281], ["C", "4a", 0.2675, 0.3719, 0.7796], ["C", "4a", 0.3522, 0.2264, 0.2145], ["C", "4a", 0.3771, 0.1136, 0.6663], ["C", "4a", 0.3949, 0.0157, 0.1744], ["C", "4a", 0.4315, 0.1993, 0.6318], ["C", "4a", 0.4678, 0.06, 0.1496], ["H", "4a", 0.0327, 0.1007, 0.2267], ["H", "4a", 0.0799, 0.5077, 0.0993], ["H", "4a", 0.0803, 0.1357, 0.7813], ["H", "4a", 0.1039, 0.2436, 0.3958], ["H", "4a", 0.1784, 0.0345, 0.2983], ["H", "4a", 0.2003, 0.4116, 0.3713], ["H", "4a", 0.2147, 0.2406, 0.9113], ["H", "4a", 0.2366, 0.0447, 0.1111], ["H", "4a", 0.3073, 0.4935, 0.6196], ["H", "4a", 0.3143, 0.4082, 0.886], ["H", "4a", 0.2995, 0.27, 0.2417], ["H", "4a", 0.3201, 0.1467, 0.6855], ["H", "4a", 0.3565, 0.2611, 0.0983], ["H", "4a", 0.4094, 0.2485, 0.3103], ["H", "4a", 0.415, 0.2989, 0.6219], ["H", "4a", 0.4828, 0.16, 0.1554], ["O", "4a", 0.0241, 0.1166, 0.5337], ["O", "4a", 0.178, 0.024, 0.0576], ["O", "4a", 0.3366, 0.0928, 0.2069], ["O", "4a", 0.4414, 0.4673, 0.3852], ["S", "4a", 0.0775, 0.2454, 0.0553]], "relaxed_in": "r²SCAN+rVV10", "before_relaxation": {"source": "a measured one from the Crystallography Open Database", "space_group": "Cc", "cell": {"a": 17.101, "b": 10.564, "c": 8.961, "beta": 106.2}, "sites": [["C", "4a", 0, 0.0049, 0], ["C", "4a", 0.0034, 0.3433, 0.0928], ["C", "4a", 0.021, 0.4706, 0.1029], ["C", "4a", 0.0578, 0.0904, 0.1175], ["C", "4a", 0.0982, 0.1225, 0.659], ["C", "4a", 0.1352, 0.0102, 0.1625], ["C", "4a", 0.148, 0.2781, 0.4924], ["C", "4a", 0.1518, 0.2291, 0.6368], ["C", "4a", 0.2017, 0.3729, 0.4772], ["C", "4a", 0.2094, 0.2764, 0.7656], ["C", "4a", 0.2602, 0.4172, 0.605], ["C", "4a", 0.2634, 0.3692, 0.7491], ["C", "4a", 0.351, 0.2282, 0.1893], ["C", "4a", 0.3755, 0.1097, 0.64], ["C", "4a", 0.3935, 0.018, 0.1471], ["C", "4a", 0.4304, 0.1967, 0.6121], ["C", "4a", 0.4663, 0.0582, 0.1289], ["H", "4a", 0.0373, 0.1013, 0.2085], ["H", "4a", 0.0708, 0.4983, 0.092], ["H", "4a", 0.0828, 0.1363, 0.7552], ["H", "4a", 0.1094, 0.2478, 0.4048], ["H", "4a", 0.1704, 0.0322, 0.2657], ["H", "4a", 0.1981, 0.4065, 0.3796], ["H", "4a", 0.2117, 0.2456, 0.864], ["H", "4a", 0.2219, 0.0491, 0.0854], ["H", "4a", 0.297, 0.4789, 0.5941], ["H", "4a", 0.3023, 0.3994, 0.8363], ["H", "4a", 0.3048, 0.2721, 0.205], ["H", "4a", 0.3264, 0.1374, 0.6541], ["H", "4a", 0.3628, 0.2603, 0.0977], ["H", "4a", 0.3973, 0.2412, 0.2776], ["H", "4a", 0.4177, 0.2825, 0.6063], ["H", "4a", 0.4788, 0.144, 0.1339], ["O", "4a", 0.0249, 0.1164, 0.5288], ["O", "4a", 0.1754, 0.0234, 0.0463], ["O", "4a", 0.3335, 0.0972, 0.1711], ["O", "4a", 0.4431, 0.4681, 0.394], ["S", "4a", 0.0763, 0.2434, 0.0461]]}}, "values": {"formation_energy_eV_per_atom": -0.199, "energy_above_hull_meV_per_atom": 206, "cohesive_energy_eV_per_atom": 5.01, "band_gap_eV": 3.56, "gap_is_direct": false, "least_direct_gap_eV": 3.58, "density_g_per_cm3": 1.43, "volume_Å3_per_atom": 9.65, "magnetic_order": "none", "covalent_groups_of_non_metals_per_formula_unit": {"C17H16O4S": 1}, "dimensions_of_bonding": 0, "is_polar": true, "nearest_neighbours_Å": {"H–O": 0.98, "C–H": 1.08, "C–O": 1.2, "C–C": 1.38, "C–S": 1.76}, "neighbours": {"C1": "2 O at 1.20 and 1.35 Å (122° apart) and 1 C at 1.52 Å", "C2": "2 C at 1.39 and 1.40 Å (120° apart) and 1 S at 1.76 Å", "C3, C7, C9, C10, C11, C12, C14, C16 and C17": "1 H at 1.08 to 1.09 Å and 2 C at 1.38 to 1.40 Å (C–C–C 119 to 121°)", "C4": "1 H at 1.10 Å, 2 C at 1.52 and 1.53 Å (C–C–C 101°) and 1 S at 1.80 Å", "C5 and C6": "1 H at 1.09 Å, 1 O at 1.41 to 1.46 Å and 2 C at 1.49 to 1.54 Å", "C8": "3 C (1 at 1.39, 1 at 1.40 and 1 at 1.49 Å)", "C13": "3 H at 1.09 Å and 1 O at 1.43 Å", "C15": "1 O at 1.37 Å and 2 C at 1.39 Å", "H1, H2, H3, H4, H5, H6, H7, H9, H10, H11, H12, H13, H14, H15 and H16": "1 C at 1.08 to 1.10 Å", "H8": "1 O at 0.98 Å, facing 1 O at 1.71 Å (O–H···O 175°)", "O1 and O3": "2 C at 1.35 to 1.46 Å (110 to 117° apart)", "O2": "1 H at 0.98 Å and 1 C at 1.41 Å", "O4": "1 C at 1.20 Å", "S": "2 C at 1.76 and 1.80 Å (104° apart)"}, "lowest_mixture_of_other_formulas": [{"formula": "C", "share_of_atoms": 0.395}, {"formula": "H2O", "space_group": "R-3", "share_of_atoms": 0.316, "formation_energy_eV_per_atom": -1.067, "structure_is_from": "the Materials Project"}, {"formula": "CH4", "space_group": "I-43m", "share_of_atoms": 0.263, "formation_energy_eV_per_atom": -0.258, "structure_is_from": "the Materials Project"}, {"formula": "S", "share_of_atoms": 0.026}], "energy_above_that_mixture_meV_per_atom": 206}, "measured": ["Measured at an unlisted temperature: a = 17.101 Å, b = 10.564 Å, c = 8.961 Å and β = 106.20° (Journal of Organic Chemistry, 2010; COD 4025629). The relaxed volume is 5.7% smaller. In the measured cell, the relaxed fractional coordinates put every atom but H within 0.22 Å of its measured place, and every H within 0.32 Å. A measured place of H is often rough, above all where it was found with X-rays, which hardly see H and put it too near the atom that it is bonded to."], "notes_on_the_results": {"notes": ["DFT reaches this structure both by itself and after a learned potential has taken the relaxation's first steps. No distortion of lower symmetry was looked for, except any that an order of spins or orbitals brings, so the crystal may be unstable against one.", "Its volume ends 6% smaller than in the measured structure from which it began. The calculation leaves out thermal and zero-point expansion.", "The strongest bonds, judged by their lengths, form separate C₁₇H₁₆O₄S groups, and the shortest contact between those is H–O at 1.71 Å. Between atoms other than H it is O–O at 2.69 Å.", "No moments survive from a start with parallel spins.", "The band gap is indirect, from Γ to a point near k = (0, 0.4, 0). At their nearest, the two edges' k-points lie 0.24 Å⁻¹ apart. The least direct gap lies at a point near k = (0, 0.33, 0). Here k is in the reciprocal axes of the conventional cell."]}, "run_times": {"relaxation_and_ground_state": ["The learned potential PET-MAD, first guess at the structure, which DFT may not use (76 atoms): 85 s on 4 vCPUs (AMD EPYC).", "r²SCAN+rVV10 single point, 2 runs (76 atoms, 18 k-points, spin-polarised): 22 to 37 s each on 16 vCPUs.", "r²SCAN+rVV10 relaxation, 3 runs (76 atoms): from 25 s (60 k-points, 2 steps) to 52 s (18 k-points, 14 steps) on 16 vCPUs (AMD EPYC), summing to 1.8 min.", "r²SCAN+rVV10 single point with band energies, 2 runs (76 atoms, 18 k-points): 58 s (bands at 34 k-points) and 79 s (bands at 59 k-points) on 16 vCPUs (Intel Xeon).", "Together these used 86 vCPU-minutes."]}}